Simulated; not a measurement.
{"material": "amorphous In₈₀Ga₂₀ oxide", "family": "amorphous oxide semiconductors", "design": {"base": "In", "second": "Ga", "second_percent": 20, "third": null, "third_percent": 0, "fourth": null, "fourth_percent": 0}, "nominal_atomic_percent": {"Ga": 8.0, "In": 32.0, "O": 60.0}, "method": "One cell of this glass, which learned potentials quenched from the melt and DFT then relaxed. One cell's values scatter about the glass's. Springs kept the hot anions from pairing. So fast a quench leaves more disorder than a real glass has, and the composition may really crystallise or unmix. VASP then calculated the cells in r²SCAN+rVV10 at one k-point, without spin. A cell counts as relaxed if no force is over 0.15 eV/Å. A learned potential proposes how the ions follow a strain or a field, and directions in which it slides are pinned. That can leave one cell's modulus a fifth too high. The moduli are Voigt's averages, an upper bound. Neighbours are counted within 1.32 times the cation's usual distance to its three nearest anions, and their means are over the cations. The mean bond length averages each kind of bond's median. The formation energy is from the elements' crystals and molecules, whose runs had their own cutoff and k-meshes, with no correction. The electrons' responses are plain r²SCAN's. The spectrum is of independent electrons on a finer mesh, with the empty bands raised by HSE06's shift. Tauc's line is fitted where α is 30,000 to 200,000 per cm, and no gap is given where it ends well below the cells' lowest transitions. The index is at 633 nm, from ε∞ in a finite field, with that spectrum's dispersion.", "check_against_measurements": {"summary": "Against measurements on dense films and bulk glasses of oxides and oxynitrides, this method's mean error, and its root-mean-square error in a change, were: density 1% low and 5% (45 cases); Young's modulus 18% low and 21% (29 cases); index 1% high and 3% (34 cases); dielectric constant κ 3% low and 37% (76 cases); Tauc gap 13% low and 23% (31 cases, and 1 with no value). Over amorphous materials of all sorts, they were 1% high and 2% for 50 bond lengths, and 1% high and 13% for 53 coordination numbers. No formation energy or thermal conductivity was compared.", "properties": {"density": {"bar": "met", "least_change_taken_as_resolved": "12%"}, "Young's modulus": {"bar": "missed, with an error in a change of 21% (23% among films), against a bar of 11% and 64% for predicting no change", "least_change_taken_as_resolved": "26%"}, "refractive index": {"bar": "missed, with an error in a change of 4.1% among films, against a bar of 3.5% and 19% for predicting no change", "least_change_taken_as_resolved": "7%"}, "dielectric constant κ": {"bar": "missed, with an error in a change of 37% (45% among films), against a bar of 15% and 90% for predicting no change", "least_change_taken_as_resolved": "57%"}, "mean bond length": {"bar": "missed, with an error in a change of 2.7% among films, against a bar of 2% and 22% for predicting no change", "least_change_taken_as_resolved": "4%"}, "mean coordination number": {"bar": "missed, with an error in a change of 13% (15% among films), against a bar of 10% and 69% for predicting no change", "least_change_taken_as_resolved": "17%"}}}, "atoms_in_the_cell": {"Ga": 8, "In": 32, "O": 60}, "density_g_per_cm3": 6.712, "youngs_modulus_gpa": 100.665, "mean_coordination": 5.575, "mean_bond_length_angstrom": 2.123, "formation_energy_ev_per_atom": -1.824, "bulk_modulus_gpa": 100.359, "shear_modulus_gpa": 37.764, "failures": [], "structure_from_the_learned_potential": {"cubic_cell_side_angstrom": 10.86, "positions_angstrom": {"Ga": [[6.77, 6.228, 5.182], [5.309, 1.296, 3.908], [4.376, 4.586, 3.789], [1.309, 6.432, 8.797], [1.456, 7.792, 3.991], [4.57, 7.252, 2.285], [5.236, 5.806, 10.668], [7.229, 6.257, 8.664]], "In": [[9.454, 3.535, 8.291], [1.116, 1.231, 7.971], [9.319, 3.163, 5.065], [6.109, 3.501, 6.216], [2.391, 0.291, 2.549], [10.76, 0.25, 4.898], [10.46, 9.097, 1.881], [7.086, 4.25, 2.331], [4.042, 2.798, 0.795], [6.965, 9.618, 9.281], [1.977, 6.233, 1.257], [9.706, 0.632, 10.231], [4.633, 7.919, 8.384], [4.417, 9.219, 5.183], [3.666, 4.209, 8.193], [7.714, 9.23, 4.655], [8.419, 0.685, 7.163], [7.501, 8.075, 1.29], [6.882, 2.837, 10.198], [2.852, 1.764, 5.489], [5.187, 10.464, 0.922], [10.233, 8.562, 9.278], [1.495, 3.408, 2.846], [1.312, 4.805, 5.858], [8.235, 0.672, 2.317], [9.532, 6.621, 6.645], [9.748, 5.953, 3.489], [2.652, 9.88, 10.006], [9.655, 5.877, 10.744], [1.159, 3.438, 10.57], [1.941, 8.967, 7.036], [4.822, 0.92, 8.228]], "O": [[3.013, 9.821, 1.139], [7.464, 5.611, 6.868], [0.371, 6.629, 5.069], [8.028, 4.672, 4.195], [10.124, 0.226, 1.295], [10.293, 1.687, 6.705], [6.722, 6.927, 10.565], [0.654, 10.244, 9.398], [5.084, 5.822, 8.801], [0.015, 4.185, 4.059], [7.922, 2.682, 6.537], [2.805, 3.889, 4.664], [1.539, 0.008, 6.292], [8.046, 4.6, 9.56], [9.401, 8.148, 0.307], [0.329, 7.219, 2.484], [5.629, 5.874, 2.974], [1.978, 2.06, 1.202], [3.306, 4.36, 2.171], [9.049, 6.881, 8.748], [8.566, 9.226, 2.769], [2.614, 8.047, 8.863], [8.521, 5.887, 1.706], [2.889, 7.072, 2.988], [6.048, 8.04, 5.033], [2.915, 0.837, 8.966], [0.108, 4.875, 9.297], [3.769, 0.052, 4.251], [4.854, 9.571, 9.834], [3.92, 6.798, 0.568], [6.536, 0.012, 7.65], [2.668, 8.122, 5.338], [3.075, 4.05, 10.171], [2.182, 2.926, 7.124], [0.019, 2.194, 9.46], [9.397, 1.456, 3.885], [8.942, 10.121, 8.817], [10.174, 4.571, 6.619], [8.493, 7.169, 4.869], [5.273, 1.459, 10.411], [5.175, 5.195, 5.473], [0.348, 7.679, 7.611], [1.443, 1.559, 3.942], [5.64, 8.703, 2.139], [0.818, 7.045, 10.487], [0.527, 4.666, 1.272], [4.495, 1.204, 2.149], [9.173, 10.037, 5.85], [8.354, 1.839, 9.128], [0.892, 9.655, 3.512], [7.271, 10.219, 0.458], [5.729, 4.197, 0.556], [5.386, 3.048, 8.186], [5.675, 3.156, 3.683], [4.045, 9.618, 7.179], [6.649, 7.981, 8.041], [6.749, 0.171, 3.804], [4.905, 1.748, 5.827], [2.361, 5.669, 7.493], [7.76, 2.479, 1.323]]}}, "structure_relaxed_by_dft": {"cubic_cell_side_angstrom": 10.87, "positions_angstrom": {"Ga": [[6.781, 6.229, 5.191], [5.308, 1.29, 3.912], [4.38, 4.59, 3.792], [1.314, 6.443, 8.8], [1.459, 7.799, 3.997], [4.58, 7.259, 2.286], [5.235, 5.808, 10.678], [7.237, 6.26, 8.679]], "In": [[9.464, 3.545, 8.298], [1.117, 1.232, 7.991], [9.329, 3.166, 5.066], [6.122, 3.499, 6.23], [2.385, 0.293, 2.551], [10.775, 0.251, 4.903], [10.48, 9.103, 1.878], [7.096, 4.255, 2.329], [4.044, 2.804, 0.797], [6.974, 9.63, 9.29], [1.972, 6.238, 1.258], [9.703, 0.643, 10.249], [4.642, 7.933, 8.385], [4.426, 9.228, 5.179], [3.674, 4.221, 8.193], [7.724, 9.231, 4.659], [8.428, 0.685, 7.171], [7.51, 8.092, 1.293], [6.883, 2.84, 10.201], [2.851, 1.76, 5.496], [5.188, 10.481, 0.92], [10.237, 8.574, 9.29], [1.485, 3.408, 2.845], [1.313, 4.806, 5.865], [8.245, 0.669, 2.316], [9.544, 6.625, 6.655], [9.754, 5.962, 3.491], [2.652, 9.872, 10.018], [9.664, 5.888, 10.76], [1.159, 3.445, 10.577], [1.942, 8.982, 7.044], [4.82, 0.929, 8.226]], "O": [[3.008, 9.828, 1.146], [7.477, 5.604, 6.879], [0.373, 6.636, 5.079], [8.032, 4.677, 4.202], [10.135, 0.223, 1.3], [10.309, 1.694, 6.716], [6.729, 6.93, 10.587], [0.654, 10.255, 9.411], [5.09, 5.832, 8.804], [0.014, 4.192, 4.059], [7.932, 2.672, 6.532], [2.805, 3.884, 4.669], [1.539, 0.014, 6.301], [8.055, 4.602, 9.573], [9.408, 8.158, 0.311], [0.33, 7.222, 2.483], [5.644, 5.876, 2.976], [1.973, 2.063, 1.195], [3.298, 4.367, 2.169], [9.065, 6.878, 8.763], [8.588, 9.231, 2.775], [2.622, 8.044, 8.867], [8.522, 5.896, 1.713], [2.897, 7.067, 2.998], [6.054, 8.038, 5.029], [2.916, 0.82, 8.975], [0.121, 4.882, 9.3], [3.763, 0.053, 4.254], [4.861, 9.565, 9.852], [3.912, 6.801, 0.568], [6.542, 0.023, 7.668], [2.676, 8.135, 5.348], [3.081, 4.065, 10.175], [2.19, 2.928, 7.139], [0.014, 2.196, 9.477], [9.403, 1.455, 3.887], [8.952, 10.135, 8.824], [10.185, 4.578, 6.625], [8.508, 7.18, 4.875], [5.272, 1.459, 10.422], [5.178, 5.19, 5.485], [0.344, 7.694, 7.617], [1.437, 1.56, 3.947], [5.647, 8.722, 2.139], [0.82, 7.068, 10.501], [0.509, 4.674, 1.266], [4.489, 1.207, 2.149], [9.182, 10.051, 5.853], [8.359, 1.846, 9.133], [0.894, 9.666, 3.517], [7.283, 10.24, 0.465], [5.735, 4.195, 0.559], [5.398, 3.058, 8.203], [5.676, 3.154, 3.666], [4.055, 9.63, 7.179], [6.665, 7.99, 8.053], [6.758, 0.162, 3.806], [4.91, 1.752, 5.837], [2.369, 5.677, 7.489], [7.791, 2.485, 1.317]]}}, "run_times": ["melt and quench on the learned potential PET-MAD-S 1.6, 6 runs (100 atoms): 2,100 to 5,028 s each on 16 vCPUs (AMD EPYC, Intel Xeon).", "r²SCAN+rVV10 relaxation in VASP, 6 runs (100 atoms): 962 to 9,363 s each on 16 vCPUs (AMD EPYC, Intel Xeon).", "r²SCAN response to a field in VASP, 4 runs (100 atoms): 1,971 to 5,122 s each on 16 vCPUs (AMD EPYC, Intel Xeon).", "r²SCAN+rVV10 force constants in VASP, 4 runs (100 atoms): 1,336 to 2,277 s each on 16 vCPUs (AMD EPYC).", "r²SCAN+rVV10 elastic constants in VASP, 6 runs (100 atoms): 1,823 to 4,264 s each on 16 vCPUs (AMD EPYC, Intel Xeon).", "HSE06 levels in VASP, 4 runs (100 atoms): 212 to 546 s each on 16 vCPUs (AMD EPYC, Intel Xeon).", "r²SCAN optical spectrum in VASP, 4 runs (100 atoms): 1,207 to 2,923 s each on 16 vCPUs (AMD EPYC, Intel Xeon)."]}